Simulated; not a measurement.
{"fragment": "O2", "formula": "O2", "covered_by": "hfac*, 2 in the cell, or 1.3 a nm²", "abbreviations": {"hfac": "hexafluoroacetylacetonate, C5HO2F6"}, "face": "Rh(111)", "about": "Part of a network of reactions for the thermal atomic layer deposition of Rh on itself. The slab was cut from the crystal at rev-vdW-DF2's lattice (a = 3.811 Å), and is 6.6 Å thick, with its lowest 50% of atoms held. In rev-vdW-DF2's tests of this slab with Cl, CO and an adatom, a finer k-mesh than the energies' moved an energy of adsorption by up to 0.01 eV (0.6%), a wider cell (where the site was the same) by 0.04 eV (2.1%), and more held layers by 0.06 eV (3.0%), where the percentages are of those energies' mean size. The clean slab has no moment in rev-vdW-DF2, but r²SCAN+rVV10 has a magnetic state that is 3 meV an atom lower, which isn't used.", "method": "Plane-wave PAW DFT in our DFT code. rev-vdW-DF2 made the structures and vibrations, from starts that learned potentials proposed, and r²SCAN+rVV10, optB88-vdW and RPBE are single points on those structures. optB88-vdW is close kin to rev-vdW-DF2, so their agreement shows little. RPBE has no dispersion, so it binds large fragments too weakly, to the slab and to each other. A star marks what is adsorbed. Energies are electronic, with no zero-point energy unless they say so. PET-MAD ran with D3 dispersion. The slab is Rh100, with its lowest 50 atoms held, in a cell of 1.57 nm² by 25 Å, with a dipole correction. Its k-mesh is 2×2 shifted for structures and 3×3 for energies, which are extrapolated from a Gaussian smearing of 0.2 eV. Each energy had a search for lower electronic states. rev-vdW-DF2's also tested for a magnet, and the other methods have spin only where it found one. In a bond or a structure the slab's atoms are marked (s) and the layer's (l), and z is from the slab's highest atom under the layer alone. Atoms count as bonded within 1.22 times the sum of their covalent radii plus 0.1 Å, and hollows of different stacking aren't told apart. Wavenumbers are with the slab held still, so by the reduced mass the stretch of a bond to one of its atoms is too low, by up to about half where that atom is much the lighter. The layer is held still too, so the stretch of a heavy atom's bond to one of its light atoms can be several times too low. The layer's copies are spectators, and whatever the equation names is added to them. Every structure has that same count, which stay whole on the slab but are arranged anew, and its energy is taken against the layer alone, as its own search arranged it, which needn't be the lowest way. What is added can squeeze the spectators into the rest of a small cell, which can cost more than on a wide face at this coverage. Only a metal atom that is added, bare or in a complex, may bond to spectators, and not if one of its ligands is their like. Any other bond to one counts as another species, and so as another step. Whether such a layer would form, or last at a process's temperature, isn't tested here.", "the_layer_alone_in_rev-vdW-DF2": {"copies_by_their_bonds": {"C to 1 Rh (×3); O to 1 Rh; O to 2 Rh": 2}}, "known_errors": ["Against 9 binding energies of H, O and small molecules on Ru, Rh and Ir, derived from measurements, the mean absolute error was 0.33 eV (29% of the mean size) in rev-vdW-DF2, 0.49 (43%) in r²SCAN+rVV10, 0.33 (29%) in optB88-vdW and 0.29 (25%) in RPBE. In rev-vdW-DF2, all of them were too strong. RPBE's error is mostly that of NH₃ and two alkanes, which it binds too weakly or not at all. In rev-vdW-DF2, 7 differences between them of over 0.2 eV (0.61 on average) were 25% off, and 100% had the right sign. So rev-vdW-DF2 missed our pass mark (0.2 eV and 25%, with differences under 50% off and 85% right in sign). Trends between faces are barely tested. No measured case had a halogen, a precursor or a large ligand, or was on Mo or a compound.", "That check is of clean faces. Among spectators only two values were checked, water's binding among O on Ru and CO's barrier to burning among O on Rh (with 0.44 of a layer, against the measured 0.5), and the mean absolute error was 0.18 eV (20% of the mean size) in rev-vdW-DF2, 0.33 (37%) in r²SCAN+rVV10, 0.18 (21%) in optB88-vdW and 0.27 (30%) in RPBE. These are too few for a pass.", "A lower arrangement may exist. A fragment that is no step's reactant has seldom had such a start.", "Of 161 random states and tops on covered faces, a search twice as long from another seed found one lower by over 0.1 eV for 29 (18%), by 1.12 eV at most, and only a higher one for 25. It found one for 1 of the 2 that had none.", "In 14 random cases with no spin in the narrower cells, VASP's r²SCAN+rVV10 gave the saddles' heights over their two ends within 0.008 eV of this program's on average (1.0% of their mean size), and 0.04 eV at worst."], "search": "The learned potential PET-MAD relaxed 56 starts, and then 32 changes to the lowest. The starts brought the free molecule down onto the layer or into a hole in it, or took its poses from the clean face, so a lower form may lie behind a barrier. Another learned potential relaxed the lowest again. DFT relaxed 4 of the proposed structures.", "reaction": "O2(g) → O2*", "its_energy_eV": {"covered": {"rev-vdW-DF2": -1.71, "r²SCAN+rVV10": -1.72, "optB88-vdW": -1.76, "RPBE": -0.87, "range": "0.89 eV, 59% of their mean size (0.05 eV without RPBE)", "signs": "agree"}, "clean": {"rev-vdW-DF2": -1.7, "r²SCAN+rVV10": -1.71, "optB88-vdW": -1.73, "RPBE": -0.92}}, "rise_from_the_clean_face_eV": {"rev-vdW-DF2": -0.01, "r²SCAN+rVV10": -0.01, "optB88-vdW": -0.03, "RPBE": 0.06, "range": "0.09 eV, of values near zero (0.02 eV without RPBE)", "signs": "too near zero to tell"}, "in_rev-vdW-DF2": {"bonded": "O to 1 Rh; O to 2 Rh", "bonded_on_the_clean_face": "O to 2 Rh; O to 1 Rh", "bonds_to_the_slab_Å": {"O1–Rh(s)": [1.97], "O2–Rh(s)": [2.1, 2.11]}, "own_bonds_Å": {"O1–O2": 1.42}, "bader_charge_e": -0.7, "bader_charges_e": {"O1": -0.33, "O2": -0.37}, "work_function_eV": {"the_layer_alone": 5.93, "with_it": 6.03}, "wavenumbers_cm-1": "143 218 271 385 471 702", "to_the_nearest_spectators_Å": ["O2–F(l) 2.95", "O1–F(l) 3.51"], "structure_Å": "O1 0.00 0.00 1.68; O2 0.03 1.40 1.44; Rh(s) 0.04 -0.69 -0.16; Rh(s) -1.31 1.71 -0.17; Rh(s) 1.35 1.68 -0.17; F(l) -0.20 4.14 2.51; F(l) -3.41 -0.14 2.53"}, "notes": ["Some of the clean face's values are from a cell of another width."], "doubts": ["Some of these results are doubtful; see the notes after them."], "notes_on_the_results": {"doubts": ["In rev-vdW-DF2 1 of 3 starts of O2* on the clean face didn't stay as they were. The lowest of those became 2 O*, 2.59 eV below the given state, which may be short-lived."]}, "run_times": ["a search for a fragment's layers with the learned potential PET-MAD (184 atoms): 4,902 s on 16 vCPUs (AMD EPYC).", "anneals by molecular dynamics, and relaxations with a learned potential, and not DFT (128 atoms): 99 s on one shared H100.", "relaxations with a learned potential, and not DFT, 2 runs (128 to 130 atoms): 2 s each on one shared H100.", "rev-vdW-DF2 relaxation of a slab in our DFT code, 9 runs (128 to 130 atoms): 243 to 693 s each on 16 vCPUs (AMD EPYC, Intel Xeon).", "rev-vdW-DF2 single point on a slab in our DFT code, with a search for lower electronic states, 4 runs (128 to 130 atoms): 104 to 2,424 s each on 16 vCPUs (AMD EPYC, Intel Xeon).", "a search for a fragment's poses with the learned potential PET-MAD (102 atoms): 197 s on 16 vCPUs (AMD EPYC).", "a search for a fragment's poses among spectators with the learned potential PET-MAD (130 atoms): 317 s on 16 vCPUs (AMD EPYC).", "r²SCAN+rVV10 single point on a slab in our DFT code, with a search for lower electronic states, 2 runs (128 to 130 atoms): 476 to 762 s each on 16 vCPUs (AMD EPYC, Intel Xeon).", "optB88-vdW single point on a slab in our DFT code, with a search for lower electronic states, 2 runs (128 to 130 atoms): 130 to 548 s each on 16 vCPUs (AMD EPYC, Intel Xeon).", "RPBE single point on a slab in our DFT code, with a search for lower electronic states, 2 runs (128 to 130 atoms): 91 to 254 s each on 16 vCPUs (AMD EPYC, Intel Xeon).", "rev-vdW-DF2 force constants of an adsorbate by finite differences in our DFT code (130 atoms): 1,368 s on 16 vCPUs (Intel Xeon)."]}